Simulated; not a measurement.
{"series": "SiCl2I* → SiClI* + Cl*, on the clean faces of conductors", "what_changes": "the face", "about": "These values are gathered from the members' own records, and the series may have further members that aren't given here. A pair of members is compared in the methods that have both. The methods disagree on it if two put it in opposite orders, each by more than any stated margin, and it's otherwise too close to tell if one is within that margin. Signs are counted likewise. A percentage is null where the mean size is within the margin. Agreement between methods doesn't show that they're right.", "quantities": [{"quantity": "the reaction's energy, in eV"}, {"quantity": "the barrier, as the rise from the reactants to the highest of them, the top and the products, in eV", "methods_and_checks": ["Plane-wave PAW DFT. rev-vdW-DF2 made the structures and vibrations, from starts that learned potentials proposed, and r²SCAN+rVV10, optB88-vdW and RPBE are single points on those structures. optB88-vdW is close kin to rev-vdW-DF2, so their agreement shows little, and RPBE has no dispersion, so it binds large fragments too weakly. A star marks what is adsorbed. Each fragment is alone in its cell on a clean face, where a film that grows is crowded and rough. Energies are electronic, with no zero-point energy unless they say so. Against 15 barriers of small molecules on Ru, Rh, Ir and NiAl, derived from measurements (three are those of functionals that match molecular beams, one of them RPBE), the mean absolute error was 0.41 eV (46% of the mean size) in rev-vdW-DF2, 0.50 (55%) in r²SCAN+rVV10, 0.35 (39%) in optB88-vdW and 0.16 (18%) in RPBE. On average rev-vdW-DF2 put the 7 from the gas 0.56 eV (77%) too low, the 5 splittings on the surface 0.29 eV (31%) too low and the 3 recombinations 0.28 eV (22%) too high. In rev-vdW-DF2, 29 differences between them of over 0.2 eV (0.87 on average) were 58% off, and 86% had the right sign. So rev-vdW-DF2 missed our pass mark (0.2 eV and 25%, with differences under 50% off and 85% right in sign). RPBE met it. Trends between faces are barely tested. No measured case had a halogen, a precursor or a large ligand, or was on Mo or a silicide."], "members": [{"member": "C49-TiSi₂(021)", "note": "Further bonds part past its top. SiCl2I* moves an atom of the slab by 1.34 Å, so it doesn't simply lie on the face as that was cut. SiCl2I* is 0.12 eV higher in rev-vdW-DF2 in the lowest pose found with no bond past the usual limit. The top moves an atom of the slab by 1.5 Å, so it doesn't simply lie on the face as that was cut.", "rev-vdW-DF2": 0.02, "r²SCAN+rVV10": 0.05, "optB88-vdW": 0.03, "RPBE": 0.07}, {"member": "C54-TiSi₂(111)", "rev-vdW-DF2": 0.25, "r²SCAN+rVV10": 0.28, "optB88-vdW": 0.25, "RPBE": 0.21}, {"member": "C54-TiSi₂(131)", "note": "The saddle's mode hardly changes the reacting Cl–Si distance, so it's mainly another motion, such as a turn, a slide or an approach to the slab. Further bonds part past its top.", "rev-vdW-DF2": 0.51, "r²SCAN+rVV10": 0.46, "optB88-vdW": 0.49, "RPBE": 0.44}, {"member": "CoSi(100)", "rev-vdW-DF2": 0.2, "r²SCAN+rVV10": 0.21, "optB88-vdW": 0.24, "RPBE": 0.32}, {"member": "CoSi₂(110)", "rev-vdW-DF2": 0.39, "r²SCAN+rVV10": 0.5, "optB88-vdW": 0.39, "RPBE": 0.5}, {"member": "CoSi₂(111)", "rev-vdW-DF2": 0.31, "r²SCAN+rVV10": 0.27, "optB88-vdW": 0.34, "RPBE": 0.32}, {"member": "CsCl-type RuSi(110)", "note": "On a rigid slab the saddle has no imaginary mode, so its lowest one is left out of the rates.", "rev-vdW-DF2": 0.8, "r²SCAN+rVV10": 0.87, "optB88-vdW": 0.85, "RPBE": 0.95}, {"member": "HfSi(210)", "rev-vdW-DF2": 0.11, "r²SCAN+rVV10": 0.15, "optB88-vdW": 0.09, "RPBE": 0.09}, {"member": "IrSi(011)", "rev-vdW-DF2": 0.06, "r²SCAN+rVV10": 0.07, "optB88-vdW": 0.12, "RPBE": 0.14}, {"member": "MnP-type RhSi(011)", "note": "On a rigid slab the saddle has no imaginary mode, so its lowest one is left out of the rates.", "rev-vdW-DF2": 0.02, "r²SCAN+rVV10": 0.06, "optB88-vdW": 0.06, "RPBE": 0.07}, {"member": "Mo₃Si(110)", "rev-vdW-DF2": 0.35, "r²SCAN+rVV10": 0.42, "optB88-vdW": 0.34, "RPBE": 0.37}, {"member": "Mo₅Si₃(110)", "note": "Further bonds part past its top.", "rev-vdW-DF2": 0.14, "r²SCAN+rVV10": 0.17, "optB88-vdW": 0.15, "RPBE": 0.06}, {"member": "NbSi₂(10-12)", "rev-vdW-DF2": 0.32, "r²SCAN+rVV10": 0.35, "optB88-vdW": 0.34, "RPBE": 0.35}, {"member": "NiSi(010)", "rev-vdW-DF2": 0.16, "r²SCAN+rVV10": 0.23, "optB88-vdW": 0.22, "RPBE": 0.3}, {"member": "NiSi(111)", "note": "SiClI* moves an atom of the slab by 0.89 Å, so it doesn't simply lie on the face as that was cut. ", "rev-vdW-DF2": 0.21, "r²SCAN+rVV10": 0.24, "optB88-vdW": 0.19, "RPBE": 0.26}, {"member": "NiSi₂(111)", "rev-vdW-DF2": 0.8, "r²SCAN+rVV10": 0.97, "optB88-vdW": 0.88, "RPBE": 1.0}, {"member": "PtSi(011)", "rev-vdW-DF2": 0.33, "r²SCAN+rVV10": 0.45, "optB88-vdW": 0.37, "RPBE": 0.66}, {"member": "ScSi(010)", "rev-vdW-DF2": 0.12, "r²SCAN+rVV10": 0.15, "optB88-vdW": 0.12, "RPBE": 0.11}, {"member": "TaSi₂(10-12)", "rev-vdW-DF2": 0.27, "r²SCAN+rVV10": 0.25, "optB88-vdW": 0.26, "RPBE": 0.16}, {"member": "TiSi(210)", "rev-vdW-DF2": 0.15, "r²SCAN+rVV10": 0.19, "optB88-vdW": 0.13, "RPBE": 0.13}, {"member": "Ti₅Si₃(0001)", "note": "SiCl2I* has no spin in r²SCAN+rVV10, which would make the slab a stronger magnet. Its energy includes rev-vdW-DF2's change with spin less the clean slab's, of -0.01 eV. SiCl2I* had the program's warning on its electronic state: unconfirmed state. Cl* has no spin in r²SCAN+rVV10, which would make the slab a stronger magnet. Its energy includes rev-vdW-DF2's change with spin less the clean slab's, of -0.03 eV. Cl* had the program's warning on its electronic state: unconfirmed state. SiClI* has no spin in r²SCAN+rVV10, which would make the slab a stronger magnet. Its energy includes rev-vdW-DF2's change with spin less the clean slab's, of -0.01 eV. SiClI* had the program's warning on its electronic state: unconfirmed state. The top has no spin in r²SCAN+rVV10, which would make the slab a stronger magnet. Its energy includes rev-vdW-DF2's change with spin less the clean slab's, of 0.00 eV. The top had the program's warning on its electronic state: unconfirmed state. ", "rev-vdW-DF2": 0.58, "r²SCAN+rVV10": 0.74, "optB88-vdW": 0.55, "RPBE": 0.62}, {"member": "ZrSi₂(021)", "rev-vdW-DF2": 0.25, "r²SCAN+rVV10": 0.43, "optB88-vdW": 0.29, "RPBE": 0.38}, {"member": "hexagonal MoSi₂(10-11)", "note": "In DFT a rough band between a minimum of the reactants and one of the products showed no saddle above both, so the top is the highest minimum on it. SiCl2I* moves an atom of the slab by 1.09 Å, so it doesn't simply lie on the face as that was cut. SiClI* moves an atom of the slab by 0.87 Å, so it doesn't simply lie on the face as that was cut. ", "rev-vdW-DF2": 0.0, "r²SCAN+rVV10": 0.0, "optB88-vdW": 0.0, "RPBE": 0.0}, {"member": "tetragonal MoSi₂(110)", "rev-vdW-DF2": 0.08, "r²SCAN+rVV10": 0.12, "optB88-vdW": 0.07, "RPBE": 0.09}, {"member": "tetragonal MoSi₂(112)", "note": "On a rigid slab the saddle has no imaginary mode, so its lowest one is left out of the rates.", "rev-vdW-DF2": 0.1, "r²SCAN+rVV10": 0.19, "optB88-vdW": 0.24, "RPBE": 0.43}, {"member": "tetragonal WSi₂(112)", "note": "On a rigid slab the saddle has no imaginary mode, so its lowest one is left out of the rates.", "rev-vdW-DF2": 0.07, "r²SCAN+rVV10": 0.11, "optB88-vdW": 0.21, "RPBE": 0.4}, {"member": "δ-Ni₂Si(100)", "rev-vdW-DF2": 0.32, "r²SCAN+rVV10": 0.33, "optB88-vdW": 0.36, "RPBE": 0.27}]}]}